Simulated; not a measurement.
{"formula": "Rb2BiNpO6", "space_group": "Fm-3m", "property": "refractive index and optical absorption", "method": {"name": "r²SCAN by independent particles, moved to HSE06's gap, without excitons, local fields, phonons or spin–orbit coupling", "program": "dft", "known_error": "In our tests on 54 crystals with direct gaps over 1.2 eV, it missed the refractive index measured below the gap by 3% on average, while Abbe numbers were about a quarter too high, and absorption near the edge was often only half the measured."}, "notes": ["The onsets share the error of HSE06's gap. In our three tests on gaps that end in an empty f level, HSE06 without spin–orbit coupling lay 0 to 1.1 eV above the measured optical gap.", "Coordinates of k are in the reciprocal axes of the conventional cell.", "The remaining notes are on the crystal's structure and ground state.", "Where empty 5f levels set the gap, that in r²SCAN can be far narrower than a hybrid functional's, and we haven't tested it against measurement.", "With spin–orbit coupling a gap in r²SCAN is usually too narrow, so it needn't be nearer the real one than the gap without."], "caution": "Some of these results are doubtful; see the notes after them.", "values": {"refractive_index_at_long_wavelengths": 2.31, "electronic_permittivity": 5.34, "refractive_index_at_589_nm": 2.46, "abbe_number": null, "onset_of_direct_absorption_at_1_per_μm_eV": 3.2, "onset_above_band_gap_eV": 0.93, "onset_of_direct_absorption_at_10_per_μm_eV": 3.84, "direct_absorption_at_589_nm_per_μm": 0, "efficiency_of_an_ideal_solar_cell_0.5_μm_thick_by_direct_absorption_percent": 1.9}, "structure": {"cell": {"a": 8.726}, "sites": [["Rb", "8c", 0.25, 0.25, 0.25], ["Bi", "4a", 0, 0, 0], ["Np", "4b", 0.5, 0.5, 0.5], ["O", "24e", 0.2682, 0, 0]], "relaxed_in": "r²SCAN", "starting_structure": "a calculated one from the Alexandria database"}, "ground_state": {"method": "r²SCAN", "program": "dft", "energy_above_hull_meV_per_atom": 31, "magnetic_order": "none"}, "notes_on_the_results": {"notes": ["Every transition is moved up by 1.41 eV, which makes the least direct gap 2.27 eV, as in HSE06. That is also its band gap.", "The transition across r²SCAN's least direct gap, at a point near k = (0.3, 0.3, 0.3), is forbidden or nearly so: its Kane energy 2|p|²/m is under 0.01 eV. The first transition at that point whose mean Kane energy is 1 eV or more lies 2.43 eV higher.", "Direct absorption that is under 1 per μm, but can still matter in a thick piece, begins at the least direct gap of 2.27 eV.", "Up to 9 eV, the mean ε₂, smoothed by 0.1 eV, has peaks of 0.90 at 3.4 eV, 12 at 4.4 eV, 7.1 at 6.3 eV and 5.4 at 6.9 eV.", "The index rises by 0.1301 from 656 to 486 nm, for an Abbe number of 11.2, which doesn't count, since the crystal absorbs at or near those wavelengths.", "Sunlight (AM1.5G) offers 9.4 mA/cm² above the band gap of 2.27 eV, of which a film 500 nm thick on a mirror, with no reflection at its front, absorbs 1.1. With only the radiative loss of a perfect absorber with that gap, a film's efficiency would be 1.9%. That is as uncertain as the absorption near the edge.", "The shift exceeds the gap that it corrects, so the strength of the absorption near the edge is uncertain. With an empty 5f shell, the real absorption can begin far under HSE06's gap. UO₃'s begins about 1 eV under it (Wei et al., Chem. Sci. 16, 6744, 2025), and uranyl salts absorb from 2.5 eV (Skrodzki et al., Sci. Rep. 8, 11629, 2018), though our HSE06 gives UO₂F₂ a gap of 5.0 eV. If p, d or f levels of Bi and Np form a band edge, spin–orbit coupling mixes them, which can brighten a weak or forbidden transition, though not one that parity forbids. r²SCAN misplaces the f levels of Np, so the transitions from or to them are unreliable.", "Spin–orbit coupling, which is left out, narrows the least direct gap by 0.20 eV, and may move the onsets by as much. The absorption at 589 nm could then be much stronger. A solar cell's efficiency could be far from this one."]}, "run_times": {"this_property": ["HSE06 single point with band energies (10 atoms, 5×5×5 k-mesh, bands at 4 k-points): 45 s on 16 vCPUs (AMD EPYC).", "r²SCAN single point with independent-particle optics, 2 runs (10 atoms, 6×6×6 k-mesh): 10 s (1 k-point for the optics, 26 empty bands) and 77 s (47 empty bands, k·p interpolation between the k-points) on 4 vCPUs (Intel Xeon).", "Together these used 18 vCPU-minutes."]}}